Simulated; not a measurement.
{"formula": "CdZn2Te3", "space_group": "Cc", "property": "dielectric response", "method": {"name": "r²SCAN perturbation theory for the field, and r²SCAN+rVV10 finite displacements for the vibrations, at 0 K", "program": "dft", "known_error": "In our tests against measurements, in r²SCAN, electronic permittivities of main-group and closed-shell compounds were typically 4% too high (65 crystals), and static ones under 20 were 4% off (85, mostly measured at room temperature)."}, "notes": ["The indices and the reflectance, at normal incidence, hold well below the gap and above the vibrations, and the polarisability is by Clausius and Mossotti's relation. A single permittivity is a mean over directions, and the single index and the reflectance follow from the mean electronic permittivity. The principal indices are listed lowest first, and the birefringence is their spread.", "Tensors have x along a and y in the plane of a and b, and a Born tensor is that of the atom at its site's listed position, with a row for each direction of the field. An element's sites are numbered in the structure's order.", "The listed frequencies are harmonic, at Γ and transverse, with each degenerate set given once. Stability away from Γ wasn't calculated.", "The static permittivity is for a cell that keeps its shape, so it leaves out any part from a piezoelectric strain.", "The values leave out spin–orbit coupling.", "The remaining notes are on the crystal's structure and ground state.", "The gap in r²SCAN+rVV10 is typically 20 to 30% too narrow, by our tests.", "With spin–orbit coupling a gap in r²SCAN+rVV10 is usually too narrow, so it needn't be nearer the real one than the gap without."], "values": {"static_permittivity": 10.5, "electronic_permittivity": 7.76, "ionic_permittivity": 2.72, "refractive_index": 2.79, "principal_refractive_indices": [2.777, 2.79, 2.79], "birefringence": 0.013, "reflectance_below_the_gap": 0.222, "electronic_polarisability_Å3_per_formula_unit": 29.9, "static_permittivity_tensor": [[10.5, 0, 0], [0, 10.5, 0], [0, 0, 10.5]], "electronic_permittivity_tensor": [[7.77, 0, 0.03], [0, 7.78, 0], [0.03, 0, 7.73]], "born_charges_e": [{"site": "Cd", "mean": 2.16, "tensor": [[2.15, 0, 0.05], [-0.01, 2.2, -0.02], [0.03, 0.03, 2.13]]}, {"site": "Zn1", "mean": 2.04, "tensor": [[2.07, 0.03, -0.09], [-0.01, 2.01, -0.01], [-0.08, 0.02, 2.05]]}, {"site": "Zn2", "mean": 2.05, "tensor": [[2.03, 0.03, 0.07], [-0.02, 2.07, -0.02], [0.07, 0.04, 2.06]]}, {"site": "Te1", "mean": -2.08, "tensor": [[-2.01, 0.01, 0.06], [0.01, -2.11, -0.02], [0.08, 0.01, -2.12]]}, {"site": "Te2", "mean": -2.08, "tensor": [[-2.08, 0.08, -0.07], [0.08, -2.03, -0.05], [-0.06, 0, -2.12]]}, {"site": "Te3", "mean": -2.1, "tensor": [[-2.16, 0.07, -0.02], [0.07, -2.14, -0.05], [-0.04, -0.02, -2.01]]}], "infrared_active_frequencies_cm-1": [35, 35, 43, 47, 53, 55, 64, 66, 70, 72, 120, 122, 126, 127, 127, 144, 145, 149, 149, 152, 153, 166, 169, 171, 171, 174, 174, 174, 177, 178, 179, 184, 185], "permittivity_that_each_adds": [0.0, 0.0, 0.0, 0.01, 0.01, 0.01, 0.01, 0.0, 0.01, 0.0, 0.02, 0.0, 0.0, 0.0, 0.01, 0.12, 0.17, 0.02, 0.26, 0.19, 0.06, 0.12, 0.16, 0.1, 0.01, 0.06, 0.52, 0.09, 0.15, 0.29, 0.11, 0.15, 0.05], "other_optical_frequencies_cm-1": [], "highest_polar_longitudinal_frequency_cm-1": 200}, "structure": {"cell": {"a": 7.614, "b": 13.23, "c": 7.596, "beta": 109.18}, "sites": [["Cd", "4a", 0, 0.086, 0], ["Zn", "4a", 0.0006, 0.4169, 0.0019], ["Zn", "4a", 0.0008, 0.2542, 0.5026], ["Te", "4a", 0.1092, 0.4183, 0.3699], ["Te", "4a", 0.133, 0.2598, 0.8716], ["Te", "4a", 0.1357, 0.0927, 0.3904]], "relaxed_in": "r²SCAN+rVV10", "starting_structure": "a calculated one from the Alexandria database"}, "ground_state": {"method": "r²SCAN+rVV10", "program": "dft", "energy_above_hull_meV_per_atom": 5, "magnetic_order": "none"}, "notes_on_the_results": {"notes": ["Of the 2.72 that the ions add to the mean permittivity, 0.52 comes from the vibration at 174 cm⁻¹ (kinetic energy 71% Zn and 28% Te), 0.29 from that at 178 cm⁻¹ (59% Zn and 41% Te) and 0.26 from that at 149 cm⁻¹ (53% Te, 37% Cd and 11% Zn). The lowest vibration that adds 0.1 or more is at 144 cm⁻¹ (49% Cd, 39% Te and 12% Zn), and adds 0.12. The polar vibrations' mean frequency, weighted by what each adds and taken over inverse squares, is 165 cm⁻¹. That leaves out those under 144 cm⁻¹, which together add only 0.09.", "The lowest optical vibration's kinetic energy is 52% Te, 34% Cd and 14% Zn, and the highest one's 55% Zn and 44% Te."]}, "run_times": {"this_property": ["r²SCAN+rVV10 finite-difference Γ-point phonons with their ground state (12 atoms, 36 k-points): 2.6 min on 16 vCPUs (AMD EPYC).", "r²SCAN DFPT permittivity and Born charges with their ground state (12 atoms, 36 k-points, 135-point k-mesh for the density and further k-points of its own for the field's response): 4.3 min on 16 vCPUs (AMD EPYC).", "Together these used 1.9 vCPU-hours."]}}